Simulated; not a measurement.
{"material": "amorphous Hf₃₁Si₂₅Al₂₂Y₂₂ oxide", "nominal_atomic_percent": {"Al": 7.91, "Hf": 11.15, "O": 64.03, "Si": 8.99, "Y": 7.91}, "how_its_cells_were_made": "The learned potential PET-MAD-S 1.6 cooled 6 melts of about 100 atoms (starting temperature 4300 to 4500 K) at 94 to 99 K/ps, with its pressure corrected to DFT's, to 45% of their starting temperature, and then to 300 K in a few ps. VASP, in r²SCAN+rVV10 without spin, then relaxed each glass's atoms and volume at 0 K. Springs kept the hot anions from pairing. So fast a quench leaves more disorder than a real glass has, and the composition may really crystallise or unmix.", "cell": "Number 3 of 6. One cell's values scatter about the glass's.", "atoms_in_the_cell": {"Al": 8, "Hf": 11, "O": 64, "Si": 9, "Y": 8}, "structure": {"method": "A learned potential's quench, last relaxed in r²SCAN+rVV10 by our DFT code.", "cubic_cell_side_angstrom": 10.76, "positions_angstrom": {"Al": [[7.52, 5.52, 4.84], [6.47, 6.25, 7.49], [5.91, 2.7, 9.37], [0.75, 8.57, 1.12], [4.9, 1.13, 6.65], [10.14, 0.21, 8.41], [1.39, 3.89, 2.45], [2.81, 5.83, 5.22]], "Hf": [[0.46, 3.5, 6.52], [7.59, 4.06, 1.49], [4.91, 3.88, 4.15], [3.97, 3.13, 1.0], [3.74, 3.69, 7.66], [1.84, 5.71, 10.37], [8.57, 9.91, 2.91], [8.81, 5.13, 9.34], [5.24, 5.71, 10.1], [6.39, 0.05, 0.75], [3.34, 7.65, 8.0]], "O": [[5.88, 6.91, 1.02], [4.85, 5.54, 8.0], [3.61, 10.69, 2.96], [7.94, 7.93, 2.38], [9.13, 3.35, 10.62], [9.35, 7.06, 8.8], [3.04, 3.25, 2.91], [7.5, 9.42, 7.5], [1.05, 5.21, 5.48], [1.92, 9.8, 0.82], [7.67, 4.82, 7.64], [8.02, 9.61, 4.9], [5.61, 3.43, 2.19], [8.89, 3.45, 2.79], [6.7, 6.66, 5.84], [7.55, 1.79, 0.89], [10.4, 8.48, 10.52], [3.84, 10.62, 5.76], [1.69, 3.81, 0.68], [2.88, 7.25, 6.17], [10.6, 9.07, 2.59], [5.28, 0.03, 8.19], [9.25, 5.59, 4.79], [3.41, 1.65, 7.65], [0.57, 2.51, 3.2], [0.22, 7.53, 4.64], [4.55, 2.12, 4.96], [5.62, 2.72, 7.58], [9.28, 0.91, 3.43], [6.57, 9.39, 9.94], [0.05, 5.09, 9.82], [6.55, 4.08, 10.34], [6.72, 3.94, 5.07], [7.49, 1.92, 9.02], [0.98, 0.99, 8.53], [8.26, 10.0, 0.92], [9.12, 0.57, 6.96], [6.9, 5.62, 3.09], [9.65, 2.89, 5.25], [5.41, 7.93, 3.3], [5.19, 1.62, 10.6], [2.27, 8.3, 3.19], [4.44, 9.99, 0.61], [1.09, 10.15, 4.72], [3.79, 5.19, 0.9], [3.59, 4.38, 5.81], [10.65, 9.32, 8.03], [2.81, 9.48, 8.33], [4.16, 3.69, 9.7], [9.84, 3.36, 7.96], [6.9, 6.59, 9.26], [6.54, 10.58, 2.71], [1.79, 3.94, 8.14], [3.56, 6.83, 9.85], [1.43, 1.96, 5.92], [5.31, 8.14, 7.85], [1.53, 7.0, 1.0], [1.31, 7.17, 8.79], [2.84, 1.35, 0.83], [0.6, 5.34, 3.02], [6.64, 0.69, 5.99], [9.67, 0.92, 9.96], [3.74, 5.69, 3.74], [8.38, 5.7, 0.56]], "Si": [[3.17, 10.59, 1.43], [8.45, 1.9, 10.32], [6.56, 7.12, 2.51], [9.76, 2.42, 3.68], [7.91, 10.43, 6.29], [0.91, 8.8, 3.88], [6.13, 9.43, 8.38], [10.67, 7.98, 8.96], [10.74, 5.95, 4.39]], "Y": [[0.46, 2.85, 9.75], [7.83, 2.8, 6.76], [3.63, 7.09, 2.1], [2.53, 1.42, 4.15], [8.11, 7.91, 0.0], [5.31, 9.86, 4.34], [3.41, 0.43, 9.46], [1.82, 10.62, 6.75]]}}, "density": {"method": "The volume that VASP's r²SCAN+rVV10 gave after the learned potential's quench.", "known_error": "It was 4% from the measured density (root mean square) in 45 oxide glasses and dense films.", "g_per_cm3": 5.55}, "thermal_conductivity": {"method": "Calculated by the harmonic theory of Allen and Feldman, in r²SCAN+rVV10 without spin, by our plane-wave PAW DFT code. That relaxed the cell's atoms again at its volume, to 0.003 eV/Å, and found its force constants by perturbation theory, at 500 eV and Γ. They were interpolated to 4×4×4 wavevectors, with the long-ranged forces of the Born charges. A mode's diffusivity sums its couplings to the others by the heat flux, and we gave that sum's delta function a Gaussian's standard deviation of 1.3 meV, which is four spacings of the lower half of the modes. The modes have Bose–Einstein statistics, and the structure is frozen at every temperature. Anharmonicity, the long free paths of sound waves, any electrons' heat and a film's interfaces are left out.", "known_error": "It usually reads low, and it failed its check on films. For about 55 bulk oxide glasses at room temperature, it gave a median 0.8 of the measured value, and 0.65 to 1.1 for eight in ten. About a quarter of those were measured as diffusivities, which we multiplied by our own heat capacities. For 19 oxide and nitride films the median was 0.8 too, but that range was 0.5 to 1.6, and it predicted the changes between one laboratory's films no better than assuming none. In–Zn and In–Ga–Zn oxides read 0.45 to 0.75, and no oxide of Hf or Zr could be checked. Other temperatures are nearly unchecked, and the cold values can be much lower still, as Si₃N₄'s was at 100 K.", "at_300_k_w_per_m_k": 0.735, "along_x_y_and_z_at_300_k_w_per_m_k": [0.779, 0.694, 0.733], "by_temperature_w_per_m_k": {"100 K": 0.352, "150 K": 0.495, "200 K": 0.601, "250 K": 0.679, "300 K": 0.735, "400 K": 0.808, "500 K": 0.851, "600 K": 0.877}}, "dielectric_response": {"method": "Perturbation theory in r²SCAN+rVV10 by our DFT code, on a shifted 2×2×2 mesh, with the ions' part from the harmonic modes at Γ. One soft mode can dominate that part in a cell.", "known_error": "These weren't themselves checked against measurements. In 356 oxide cells both constants were a median 2% above those of a method in VASP, whose static constant erred by about 25% against measured oxides. That one was 1.6 to 1.8 times too high for five of nine films with much La or Zr, and only 0.4 to 0.6 of the four highest measured constants, those of Nb₂O₅, SrTa₂O₆, LaLuO₃ and a bismuth borate.", "electronic_dielectric_constant": 3.4, "static_dielectric_constant": 12.4, "mean_born_charges_e": {"Al": 2.86, "Hf": 4.64, "O": -2.1, "Si": 3.37, "Y": 3.78}}, "run_times": ["r²SCAN+rVV10 relaxation, perturbation theory with a field and Allen–Feldman sums in our DFT code (100 atoms): 690 s on 16 vCPUs (AMD EPYC)."]}